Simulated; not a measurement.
{"fragment": "CH3CH2CH", "formula": "C3H6", "face": "Ir(100)", "about": "Part of a network of reactions for the thermal atomic layer deposition of Ir on itself. The slab was cut from the crystal at rev-vdW-DF2's lattice (a = 3.859 Å), and is 7.7 Å thick, with its lowest 60% of atoms held. In rev-vdW-DF2 its surface energy is 22% above that of the lowest face that was tried, (111). In rev-vdW-DF2's tests of this slab with Cl, CO and an adatom, a finer k-mesh than the energies' moved an energy of adsorption by up to 0.009 eV (0.5%), a wider cell (where the site was the same) by 0.02 eV (0.9%), and more held layers by 0.06 eV (3.3%), where the percentages are of those energies' mean size. This face is as it was cut. A real clean Ir(100) takes on a denser, nearly hexagonal top layer, which many adsorbates undo, and which wasn't calculated.", "method": "Plane-wave PAW DFT. rev-vdW-DF2 made the structures and vibrations, from starts that learned potentials proposed, and r²SCAN+rVV10, optB88-vdW and RPBE are single points on those structures. optB88-vdW is close kin to rev-vdW-DF2, so their agreement shows little, and RPBE has no dispersion, so it binds large fragments too weakly. A star marks what is adsorbed. Each fragment is alone in its cell on a clean face, where a film that grows is crowded and rough. Energies are electronic, with no zero-point energy unless they say so. The slab is Ir80, with its lowest 48 atoms held, in a cell of 1.19 nm² by 25 Å, with a dipole correction. Its k-mesh is 2×2 shifted for structures and 3×3 shifted for energies, which are extrapolated from a Gaussian smearing of 0.2 eV. Each energy had a search for lower electronic states. rev-vdW-DF2's also tested for a magnet, and the other methods have spin only where it found one. Free molecules and solids were relaxed in rev-vdW-DF2 too, in cells and meshes of their own, and each method has one cutoff for them and the slab. Atoms count as bonded within 1.22 times the sum of their covalent radii plus 0.1 Å, and hollows of different stacking aren't told apart. Wavenumbers are with the slab held still, so by the reduced mass the stretch of a bond to one of its atoms is too low, by up to about half where that atom is much the lighter.", "search": "The learned potential PET-MAD relaxed 112 starts, which were made by docking it at random sites. It then tried 64 changes to the lowest. Another learned potential relaxed 144 more starts. DFT relaxed 4 of the proposed structures.", "known_errors": ["Against 9 binding energies of H, O and small molecules on Ru, Rh and Ir, derived from measurements, the mean absolute error was 0.33 eV (29% of the mean size) in rev-vdW-DF2, 0.49 (43%) in r²SCAN+rVV10, 0.33 (29%) in optB88-vdW and 0.29 (25%) in RPBE. In rev-vdW-DF2, all of them were too strong. RPBE's error is mostly that of NH₃ and two alkanes, which it binds too weakly or not at all. In rev-vdW-DF2, 7 differences between them of over 0.2 eV (0.61 on average) were 25% off, and 100% had the right sign. So rev-vdW-DF2 missed our pass mark (0.2 eV and 25%, with differences under 50% off and 85% right in sign). Trends between faces are barely tested. No measured case had a halogen, a precursor or a large ligand, or was on Mo or a compound.", "A random 75 early fragments were searched again, about three times as hard and from another seed. In rev-vdW-DF2 that found a state over 0.1 eV lower (3% of a mean formation energy) in 6 of them, by at most 0.8 eV. The larger ones among them had had about 50 to 65 starts on PET-MAD, where later ones have 112."], "formation_energy_eV": {"reaction": "3 CH4(g) → CH3CH2CH* + 3 H2(g)", "rev-vdW-DF2": 1.3, "r²SCAN+rVV10": 1.38, "optB88-vdW": 1.3, "RPBE": 2.34, "range": "1.04 eV, 66% of their mean size (0.08 eV without RPBE)", "signs": "agree"}, "in_rev-vdW-DF2": {"bonded": "C to 2 Ir", "bonds_to_the_slab_Å": {"C1–Ir(s)": [2.09, 2.1]}, "own_bonds_Å": {"C1–H2": 1.1, "C1–C3": 1.51, "C3–H4": 1.11, "C3–H5": 1.11, "C3–C6": 1.53, "C6–H7": 1.1, "C6–H8": 1.1, "C6–H9": 1.1}, "bader_charge_e": -0.13, "bader_charges_e": {"C1": -0.26, "H2": 0.04, "C3": 0.05, "H4": 0.02, "H5": -0.01, "C6": 0.03, "H7": 0.0, "H8": -0.0, "H9": 0.0}, "work_function_eV": {"clean": 5.81, "with_it": 5.38}, "d_band_centre_of_the_bonded_atoms_when_clean_eV": -2.02, "largest_move_of_a_slab_atom_Å": 0.08, "wavenumbers_cm-1": "50 87 107 209 232 283 410 554 758 777 892 980 1014 1053 1183 1227 1262 1351 1381 1436 1443 2792 2905 2918 2937 3004 3015", "poses_and_their_eV_above_it_on_the_structures_mesh": [["C to 2 Ir", 0.0], ["C to 2 Ir", 0.11], ["C to 2 Ir; H to 2 Ir", 0.17]], "structure_Å": "C1 0.00 0.00 1.68; H2 0.01 -1.00 2.15; C3 0.00 1.08 2.73; H4 -0.91 0.96 3.35; H5 -0.06 2.08 2.26; C6 1.24 1.01 3.64; H7 2.16 1.19 3.05; H8 1.33 0.02 4.11; H9 1.19 1.77 4.43; Ir(s) -1.33 0.05 0.07; Ir(s) 1.34 0.05 0.07"}, "run_times": ["a search for a fragment's poses with the learned potential PET-MAD (89 atoms): 775 s on 16 vCPUs (Intel Xeon).", "relaxations with a learned potential, and not DFT (89 atoms): 21 s on one shared H100.", "rev-vdW-DF2 relaxation of a slab, 5 runs (80 to 89 atoms): 58 to 557 s each on 16 vCPUs (AMD EPYC, Intel Xeon).", "rev-vdW-DF2 single point on a slab, with a search for lower electronic states, 3 runs (80 to 89 atoms): 29 to 641 s each on 16 vCPUs (AMD EPYC).", "r²SCAN+rVV10 single point on a slab, with a search for lower electronic states, 2 runs (80 to 89 atoms): 193 to 495 s each on 16 vCPUs (AMD EPYC, Intel Xeon).", "optB88-vdW single point on a slab, with a search for lower electronic states, 2 runs (80 to 89 atoms): 49 to 165 s each on 16 vCPUs (AMD EPYC, Intel Xeon).", "RPBE single point on a slab, with a search for lower electronic states, 2 runs (80 to 89 atoms): 56 to 102 s each on 16 vCPUs (AMD EPYC, Intel Xeon).", "rev-vdW-DF2 force constants of an adsorbate by finite differences in the DFT code, 2 runs (89 atoms): 536 to 819 s each on 16 vCPUs (AMD EPYC, Intel Xeon)."]}